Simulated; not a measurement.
{"formula": "ZnC2S2O6F6", "space_group": "R-3", "property": "orbital make-up of the electronic states", "method": {"name": "r²SCAN+rVV10, with Löwdin's projections of the states", "program": "our DFT code", "known_error": "In our tests on 61 crystals, our DFT code and VASP agreed within 0.05 eV on a centre and 1 point on a share nine times in ten, but another choice of orbitals often changes a share by 10 to 60% of itself, and typically moves a centre by 0.1 eV, or by 0.3 for an early metal's d and 0.7 for a metal's p."}, "notes": ["Our DFT code projects the states on free atoms' orbitals, made orthogonal by Löwdin's method, and our own script averages over energy, so counts and shares are approximate.", "A shell's centre is the mean energy of the middle 80% of its filled states, over all its element's atoms, and its marks are the means around their 10% and 90% points. Its count includes its share of the bonds, so a formally empty shell has one too.", "What a shell has below the lowest energy that is counted, as in the 2s bands of N, O and F, is left out, so its count can be short.", "In our tests against measurement (in arXiv:1505.05245 and arXiv:2007.11150), r²SCAN put the d states of Zn and Cd 1.6 to 3.2 eV too high.", "Energies are from the valence-band top, and states are counted down to −12 eV, or −17 for Zn 3d. A shell may have gaps between its marks, so its centre is a mean and needn't be a level. Weight in a distant band can pull a mark far out, and the centre too.", "The shares of the highest filled and the lowest empty state are means over any states that are degenerate with them. Those within 0.3 eV can differ, since a flatter band nearby can outweigh that state.", "The remaining notes are on the crystal's structure and ground state.", "The gap in r²SCAN+rVV10 is typically 20 to 30% too narrow, by our tests."], "caution": "Some of these results are doubtful; see the notes after them.", "values": {"filled_shells": {"Zn 3d": {"electrons_per_atom": 10.0, "centre_eV": -3.55, "lower_mark_eV": -5.2, "upper_mark_eV": -1.7}, "C 2p": {"electrons_per_atom": 1.4, "centre_eV": -7.57, "lower_mark_eV": -9.5, "upper_mark_eV": -1.4}, "S 3p": {"electrons_per_atom": 1.4, "centre_eV": -5.91, "lower_mark_eV": -8.3, "upper_mark_eV": -3.1}, "O 2p": {"electrons_per_atom": 4.9, "centre_eV": -2.96, "lower_mark_eV": -6.9, "upper_mark_eV": -0.6}, "F 2p": {"electrons_per_atom": 5.2, "centre_eV": -4.91, "lower_mark_eV": -8.5, "upper_mark_eV": -2.9}}, "shares_within_0.3_eV_of_the_valence_band_top_percent": {"O 2p": 85, "Zn 3d": 11, "F 2p": 1, "the rest": 2}, "shares_within_0.3_eV_of_the_conduction_band_bottom_percent": {"S 3p": 15, "O 2p": 9, "C 2p": 8, "F 2p": 4, "the rest": 65}, "shares_of_the_highest_filled_state_percent": {"O 2p": 82, "Zn 3d": 13, "F 2p": 1, "C 2p": 1, "the rest": 2}, "shares_of_the_lowest_empty_state_percent": {"O 2p": 9, "C 2p": 6, "F 2p": 2, "the rest": 83}}, "structure": {"cell": {"a": 4.868, "c": 30.664}, "sites": [["Zn", "3a", 0, 0, 0], ["C", "6c", 0, 0, 0.2212], ["S", "6c", 0, 0, 0.2814], ["O", "18f", 0.0311, 0.39, 0.3738], ["F", "18f", 0.0212, 0.2675, 0.2068]], "relaxed_in": "r²SCAN+rVV10", "starting_structure": "a calculated one from the Materials Cloud three-dimensional crystals database, as copied in the data set Massive Atomic Diversity"}, "ground_state": {"method": "r²SCAN+rVV10", "program": "our DFT code", "energy_above_hull_meV_per_atom": 127, "magnetic_order": "none"}, "notes_on_the_results": {"notes": ["The rest of the states lies in shells that aren't named, such as most elements' outer s, or in no orbital, as between the atoms. At the conduction-band bottom it is so large that the named shells are a poor description. Most metals' empty p shells aren't projected on, so their neighbours' counts and shares take in part of that weight."]}, "run_times": {"this_property": ["Our DFT code, r²SCAN+rVV10 single point with density of states (17 atoms, 6×6×6 k-mesh, 13×13×13 k-mesh for the density of states): 34 s on 16 vCPUs (AMD EPYC)."]}}